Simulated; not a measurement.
{"formula": "La5Sn2Bi2", "space_group": "Cmce", "property": "plasma frequency and Fermi velocity", "method": {"name": "r²SCAN+rVV10", "program": "The DFT code and BoltzTraP2 26.3.1", "known_error": "In our tests on 28 metals, its plasma frequencies missed the measured ones by 13% in the median and were mostly too high, most of all in the magnets Fe and FeSn, at 1.7 and 2.6 times the measured."}, "notes": ["BoltzTraP2 interpolated the bands from 414 irreducible k-points. The sums over the Fermi surface are at 300 K, without spin–orbit coupling. The plasma frequency is Drude's, unscreened. All electrons are taken to have one mean free path λ, which isn't calculated. Correlations that make electrons heavier are left out.", "These are the figures of the magnetic order that is given, and can change much with that order."], "caution": "The crystal's structure or ground state is in some doubt; see the notes after the results.", "structure": {"cell": {"a": 16.357, "b": 8.602, "c": 8.653}, "sites": [["La", "4a", 0, 0, 0], ["La", "16g", 0.1344, 0.1725, 0.3308], ["Sn", "8f", 0, 0.1285, 0.6288], ["Bi", "8d", 0.2052, 0, 0]], "relaxed_in": "r²SCAN+rVV10", "starting_structure": "a calculated one from the Alexandria database"}, "values": {"plasma_frequency_eV": 1.53, "rms_fermi_velocity_1e5_m_per_s": 2.13, "resistivity_times_mean_free_path_1e-16_ohm_m2": 48.1, "lowest_plasma_frequency_eV": 1.21, "highest_plasma_frequency_eV": 1.72, "resistivity_times_mean_free_path_along_best_axis_1e-16_ohm_m2": 39.3, "resistivity_times_mean_free_path_along_worst_axis_1e-16_ohm_m2": 71.7, "spin_polarisation_of_current_percent": 43}, "ground_state": {"method": "r²SCAN+rVV10", "program": "dft", "energy_above_hull_meV_per_atom": 0, "magnetic_order": "ferromagnetic"}, "notes_on_the_results": {"notes": ["The plasma frequency is 1.72 eV along b, 1.62 along c and 1.21 along a, with a root mean square of 1.53.", "The resistivity times λ is 39.3 × 10⁻¹⁶ Ω m² along b, 43.7 along c and 71.7 along a, with a harmonic mean of 48.1.", "The mean plasma frequency is 1.29 eV for the majority spin and 0.82 eV for the minority spin, which add in squares. In these sums the two spins have 0.50 and 0.16 states per eV and atom, with root-mean-square velocities of 2.08 and 2.30 × 10⁵ m/s. With one relaxation time, the current's spin polarisation is 43%, in favour of the majority spin.", "The remaining notes are on the crystal's structure and ground state.", "DFT often gives a metal weak moments that the real one lacks, so this one's may not be real."]}, "run_times": {"this_property": ["r²SCAN+rVV10 single point with band energies, 7 runs (18 atoms, 144 k-points, spin-polarised): from 79 s (bands at 36 k-points) to 4.1 min (bands at 320 k-points) on 16 vCPUs (AMD EPYC), summing to 20 min.", "BoltzTraP2, band interpolation and Boltzmann transport, 4 runs (18 atoms, 16 bands): from 3 s (170 irreducible k-points) to 4 s (414 irreducible k-points) on 4 vCPUs (AMD EPYC), summing to 15 s.", "Together these used 5.2 vCPU-hours."]}}